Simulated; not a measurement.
{"formula": "Ca2CrWO6", "space_group": "P-1", "property": "refractive index and optical absorption", "method": {"name": "r²SCAN+U by independent particles, moved to HSE06's gap, without excitons, local fields, phonons or spin–orbit coupling", "program": "dft", "known_error": "We have no test on magnets, and in our tests on 54 other crystals with direct gaps over 1.2 eV, it missed the refractive index measured below the gap by 3% on average."}, "notes": ["In a magnet one shift for all transitions is crude, and those within an ion's own shell, which colour many such crystals, are missing. If p, d or f levels of W form a band edge, spin–orbit coupling mixes them, which can brighten a weak or forbidden transition, though not one that parity forbids, and can shrink the spread between polarisations.", "Spin–orbit coupling, which is left out, may change the gap and this spectrum.", "The onsets share the error of HSE06's gap. In our tests on 44 magnetic insulators of 3d metals, HSE06 missed the measured gap, mostly an edge of absorption, by 0.7 eV on average, and was usually too wide.", "The remaining notes are on the crystal's structure and ground state.", "The gap in r²SCAN+U may be too narrow, but a U on Mo or W can also open a gap in a crystal that is really a metal.", "The magnetic orders were compared without spin–orbit coupling, which is strong on W, and can change which is lowest.", "r²SCAN+U can choose the wrong magnetic order, or give one to a crystal that really has none."], "caution": "Some of these results are doubtful; see the notes after them.", "values": {"refractive_index_at_long_wavelengths": 2.3, "electronic_permittivity": 5.27, "refractive_index_at_589_nm": 2.42, "refractive_index_at_589_nm_by_polarisation": {"at 36° from a": 2.36, "at 37° from c": 2.41, "at 39° from b": 2.49}, "birefringence_at_long_wavelengths": 0.052, "birefringence_at_589_nm": 0.128, "abbe_number": null, "onset_of_direct_absorption_at_1_per_μm_eV": 1.69, "onset_above_band_gap_eV": 0.73, "onset_of_direct_absorption_at_10_per_μm_eV": 3.19, "direct_absorption_at_589_nm_per_μm": 1.2, "efficiency_of_an_ideal_solar_cell_0.5_μm_thick_by_direct_absorption_percent": 11.5}, "structure": {"cell": {"a": 5.406, "b": 5.42, "c": 5.432, "alpha": 119.19, "beta": 119.31, "gamma": 90.79}, "sites": [["Ca", "2i", 0.2609, 0.7632, 0.5059], ["Cr", "1a", 0, 0, 0], ["W", "1e", 0.5, 0.5, 0], ["O", "2i", 0.158, 0.6608, 0.9164], ["O", "2i", 0.297, 0.202, 0.4967], ["O", "2i", 0.3068, 0.2035, 0.0013]], "relaxed_in": "r²SCAN+U (U = 1 eV on Cr and 3 eV on W)", "starting_structure": "a calculated one from the Materials Project"}, "ground_state": {"method": "r²SCAN+U", "program": "dft", "energy_above_hull_meV_per_atom": 42, "magnetic_order": "antiferromagnetic"}, "notes_on_the_results": {"notes": ["Every transition is moved up by 0.07 eV, which makes the least direct gap 0.99 eV, as in HSE06. The band gap in HSE06 is 0.96 eV, and without phonons nothing is absorbed between the two.", "The transition across r²SCAN+U's least direct gap is forbidden or nearly so: its Kane energy 2|p|²/m is under 0.01 eV. No transition at that point up to 3.0 eV higher has a mean Kane energy of 1 eV.", "Direct absorption that is under 1 per μm, but can still matter in a thick piece, begins at the least direct gap of 0.99 eV.", "Some polarisation reaches 1 per μm at 1.57 eV, but from 2.69 to 2.91 eV none does, and only at 3.00 eV do they all. The first polarisation lies at 59° from a and the last at 40° from b, 82° apart. In between, the strongest absorption falls back to 0.91 per μm, at 2.88 eV.", "Up to 8 eV, the mean ε₂, smoothed by 0.1 eV, has peaks of 0.28 at 2.2 eV, 3.7 at 3.4 eV and 5.5 at 5.9 eV.", "Light of 589 nm lies above the direct gap, so the index there is the real part of a complex one, which we haven't tested and which can change fast with the wavelength. The mean index rises by 0.0984 from 656 to 486 nm, for an Abbe number of 14.4, which doesn't count, since the crystal absorbs at or near those wavelengths.", "Sunlight (AM1.5G) offers 50.4 mA/cm² above the band gap of 0.96 eV, of which a film 500 nm thick on a mirror, with no reflection at its front, absorbs 19.3. With only the radiative loss of a perfect absorber with that gap, a film's efficiency would be 11.5%.", "A weaker band lies below the main absorption, and the onset at 1 per μm may be either's.", "HSE06 can hold up moments and open a false gap in a compound of a 4d or 5d metal that is really a metal, as many ruthenates and molybdates are.", "The remaining notes are on the crystal's structure and ground state.", "The crystal's relaxation moved far from the starting structure.", "The crystal's relaxation began in space group P1 with 10 atoms in the primitive cell, and ended within 0.03 Å of the higher symmetry of space group P-1.", "Another structure of this formula, one from the Materials Project in space group P2_1/c, lies 18 meV per atom below the crystal.", "The lowest calculated mixture of competing phases rests on the fitted energy of W, with which that metal's compounds are usually off by 0.1 eV for each of its atoms, and seldom by over 0.3. Alloys and other metal-rich compounds of W are left out in r²SCAN+U, and one of them might lower the mixture."]}, "run_times": {"this_property": ["HSE06 single point with band energies, 2 runs (20 atoms, 32 k-points, bands at 1 k-point, spin-polarised): 45 to 47 s each on 16 vCPUs (AMD EPYC).", "PBEsol+U single point, 2 runs (20 atoms, 12 k-points, spin-polarised): 8 to 11 s each on 4 vCPUs (AMD EPYC).", "PBEsol+U search for the lowest filling of the orbitals (20 atoms, 12 k-points, spin-polarised, light settings): 39 s on 4 vCPUs (AMD EPYC).", "r²SCAN+U single point with independent-particle optics (20 atoms, 180 k-points, 177 bands, k·p interpolation between the k-points, spin-polarised): 1.9 min on 16 vCPUs (AMD EPYC).", "r²SCAN+U single point with independent-particle optics (20 atoms, 180 k-points, 1 k-point for the optics, 66 empty bands, spin-polarised): 96 s on 16 vCPUs (AMD EPYC).", "Together these used 84 vCPU-minutes."]}}